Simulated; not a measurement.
{"formula": "BaCuAmSe3", "space_group": "Cmcm", "property": "electric field gradients and quadrupole couplings", "method": {"name": "r²SCAN+rVV10", "program": "dft", "known_error": "In our tests on 74 crystals, none a known magnet or with a U, 83 quadrupole couplings lay typically 10% from the measured ones, but small ones can be far off, and in four salts with nearly degenerate d orbitals Fe's Mössbauer splittings were mostly 1.6 to 3 times too large."}, "notes": ["The gradients are for atoms at rest. Vzz is the tensor's principal value of largest size. A coupling is the size of eQVzz/h, for the isotope's tabulated quadrupole moment Q (Stone, IAEA, INDC(NDS)-0833, 2021). A site's number counts its element's sites in the structure's order.", "Spin–orbit coupling is left out, which can move the gradients at and beside Am. In our tests it moved some heavy elements' by next to nothing, and Bi's in Bi₂Se₃ by over half.", "The gradients are those of the magnetic state, whose order, uneven filling of the orbitals or slight distortion can give a site a gradient or an asymmetry that the structure's symmetry forbids. Where it makes a site's atoms differ, the largest is given. An NQR line leaves out the hyperfine field of that order, which would split it.", "The remaining notes are on the crystal's structure and ground state.", "Nearly all the compounds of Am from which the hull is built are copies of like elements' compounds, so a missing competing phase is likelier than usual.", "A partly filled 5f shell has several states in r²SCAN, and a calculation can end in one that is up to 0.1 eV per atom above the lowest, with another gap and another ranking of the magnetic orders. In our tests against measurement, r²SCAN bound trivalent americium too weakly, by about 0.8 eV for each Am atom, and tetravalent by 0.4. So it can make americium divalent where it really isn't.", "The ground state's moments on americium are the spins alone, without the orbital moments that spin–orbit coupling brings. In trivalent americium, the usual kind, the orbital moment cancels the spin, so americium may really have no moment.", "r²SCAN puts the filled 5f levels of americium too high and the empty ones too low, which can close a gap, and then makes its magnetic order unreliable.", "r²SCAN+rVV10 can give a metal moments that are too large, or that the real one lacks, and can choose the wrong order."], "caution": "Some of these results are doubtful; see the notes after them.", "values": {"sites": {"Ba": {"Vzz_1e21_V_per_m2": 1.63, "asymmetry": 0.81, "isotope": "137Ba", "quadrupole_coupling_size_MHz": 9.32, "highest_NQR_line_MHz": 5.14}, "Cu": {"Vzz_1e21_V_per_m2": -1.45, "asymmetry": 0.45, "Vzz_axis": "along c", "isotope": "63Cu", "quadrupole_coupling_size_MHz": 7.74, "highest_NQR_line_MHz": 4.0}, "Am": {"Vzz_1e21_V_per_m2": null}, "Se1": {"Vzz_1e21_V_per_m2": 8.59, "asymmetry": 0.91}, "Se2": {"Vzz_1e21_V_per_m2": 10.9, "asymmetry": 0.19}}}, "structure": {"cell": {"a": 4.204, "b": 13.818, "c": 10.841}, "sites": [["Ba", "4c", 0, 0.2551, 0.25], ["Cu", "4c", 0, 0.5346, 0.25], ["Am", "4a", 0, 0, 0], ["Se", "4c", 0, 0.9358, 0.25], ["Se", "8f", 0, 0.3619, 0.5669]], "relaxed_in": "r²SCAN+rVV10", "starting_structure": "a guess, made by putting other elements into another crystal's structure, with its cell estimated from like compounds, by learned potentials and a fit to DFT's volumes"}, "ground_state": {"method": "r²SCAN+rVV10", "program": "dft", "energy_above_hull_meV_per_atom": 0, "magnetic_order": "ferromagnetic", "kind_of_order_is_decided_in_this_method": false}, "notes_on_the_results": {"notes": ["In 10²¹ V/m², Vzz comes out as +7.23 (asymmetry 0.61) at Am. That isn't given as a value, since the f shell may be partly filled, and this calculation can't be relied on for which of its orbitals are filled.", "By Löwdin's projections, Cu's d orbitals hold 9.77 electrons, and dxy + dx²−y² − (dxz + dyz)/2 − dz² is +0.02, with z along the axis of Vzz. These counts move charge from anions to cations, so they compare only between sites with like neighbours, and to about 0.03 electron. A positive imbalance makes Vzz more positive, but uneven p orbitals, which aren't counted, often outweigh it.", "At Ba, Se1 and Se2, a coarser mesh of k-points may change the gradient by up to a quarter, or by 0.04 × 10²¹ V/m² where it is small.", "Where the asymmetry is near 1, Vzz's sign and axis say little.", "The remaining notes are on the crystal's structure and ground state.", "The magnetic order is undecided, since the lowest states are too close to rank with confidence.", "Spin–orbit coupling takes the ground state's density of states at the Fermi level from 0.46 to 0.66 per eV per atom. So large a change may come from a sharp peak, and is then unreliable."]}, "run_times": {"this_property": ["r²SCAN+rVV10 single point with electric field gradients, 2 runs (12 atoms, spin-polarised): 1.9 min (288 k-points) and 4.2 min (600 k-points) on 16 vCPUs (Intel Xeon).", "r²SCAN+rVV10 single point (12 atoms, 288 k-points, spin-polarised): 1.8 min on 16 vCPUs (Intel Xeon).", "Together these used 2.1 vCPU-hours."]}}